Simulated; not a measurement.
{"formula": "FeZn3", "space_group": "P6_3/mmc", "property": "orbital make-up of the electronic states", "method": {"name": "r²SCAN, with Löwdin's projections of the states", "program": "our DFT code", "known_error": "In our tests on 61 crystals, our DFT code and VASP agreed within 0.05 eV on a centre and 1 point on a share nine times in ten, but another choice of orbitals often changes a share by 10 to 60% of itself, and typically moves a centre by 0.1 eV, or by 0.3 for an early metal's d and 0.7 for a metal's p."}, "notes": ["Our DFT code projects the states on free atoms' orbitals, made orthogonal by Löwdin's method, and our own script averages over energy, so counts and shares are approximate.", "A shell's centre is the mean energy of the middle 80% of its filled states, over all its element's atoms, and its marks are the means around their 10% and 90% points. Its count includes its share of the bonds, so a formally empty shell has one too.", "In our tests against measurement (in arXiv:1505.05245 and arXiv:2007.11150), r²SCAN put the d states of Zn and Cd 1.6 to 3.2 eV too high.", "Energies are from the Fermi level, and states are counted down to −12 eV, or −17 for Zn 3d. A shell may have gaps between its marks, so its centre is a mean and needn't be a level. Weight in a distant band can pull a mark far out, and the centre too.", "Densities of states are of both spins, and are converged to about 5%, except beside narrow peaks and in dips. Those at the Fermi level are averaged over about 0.1 eV, so beside a steep edge they take in its tail.", "The rest of the states lies in shells that aren't named, such as most elements' outer s, or in no orbital, as between the atoms. Most metals' empty p shells aren't projected on, so their neighbours' counts and shares take in part of that weight.", "The remaining notes are on the crystal's structure and ground state.", "r²SCAN puts the magnetic metals Cr, Fe and Co too low in energy beside many of their compounds, so one that has been made can seem unstable, most of all where that element is among its competing phases.", "r²SCAN can give a metal moments that are too large, or that the real one lacks, and can choose the wrong order."], "caution": "The crystal's structure or ground state is in some doubt; see the notes after the results.", "structure": {"cell": {"a": 5.284, "c": 8.671}, "sites": [["Fe", "2a", 0, 0, 0], ["Fe", "2c", "1/3", "2/3", 0.25], ["Zn", "6g", 0.5, 0, 0], ["Zn", "6h", 0.8361, 0.6722, 0.25]], "relaxed_in": "r²SCAN", "starting_structure": "a calculated one from the Alexandria database"}, "values": {"filled_shells": {"Fe 3d": {"electrons_per_atom": 7.0, "centre_eV": -2.41, "lower_mark_eV": -4.2, "upper_mark_eV": -0.5}, "Zn 3d": {"electrons_per_atom": 10.0, "centre_eV": -7.67, "lower_mark_eV": -8.3, "upper_mark_eV": -7.0}}, "states_at_the_fermi_level_per_eV_per_atom": 0.31, "mean_states_per_eV_per_atom_in_ranges_from_the_fermi_level": {"−1.5 to 0 eV": 0.56, "−0.3 to 0 eV": 0.46, "0 to 0.3 eV": 0.23, "0 to 1.5 eV": 0.42}, "shares_at_the_fermi_level_percent": {"Fe 3d": 64, "Zn 3d": 2, "the rest": 34}, "states_at_the_fermi_level_per_eV_per_atom_of_its_element": {"Fe 3d": 0.8, "Zn 3d": 0.008}}, "ground_state": {"method": "r²SCAN", "program": "our DFT code", "energy_above_hull_meV_per_atom": 24, "magnetic_order": "ferrimagnetic", "kind_of_order_is_decided_in_this_method": false}, "notes_on_the_results": {"notes": ["Within 1.5 eV of the Fermi level the density of states, per eV and atom and averaged over about 0.1 eV, is highest (0.69) at −0.65 eV. Within 1.5 eV of the Fermi level it is lowest (0.23) at +0.15 eV.", "The remaining notes are on the crystal's structure and ground state.", "Another structure of this formula, one built by analogy in space group Pm-3m, lies 22 meV per atom below the crystal.", "The magnetic order is undecided, since the lowest states are too close to rank with confidence.", "A non-collinear magnetic order, of which none was calculated, is likely to be lower."]}, "run_times": {"this_property": ["Our DFT code, r²SCAN single point with density of states (16 atoms, 256 k-points, 1,568-point k-mesh for the density of states, spin-polarised): 52 s on 16 vCPUs (Intel Xeon)."]}}